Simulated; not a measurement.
{"formula": "Ca3MoN3", "space_group": "P6_3/m", "property": "band gap", "method": {"name": "HSE06, without phonons or spin–orbit coupling", "program": "dft", "known_error": "In our tests HSE06 and r²SCAN disagreed on which magnets are half-metals, as on Co₂MnSi and Co₂FeSi, and we have no test of one spin's gap against measurement."}, "notes": ["HSE06 exaggerates a metal's splitting of the spins, and can make a half-metal of one that really has no such gap, or no moments.", "The calculation keeps the crystal's symmetry, so it could miss a gap that needs orbitals or charges to order, or atoms to pair.", "The remaining notes are on the crystal's structure and ground state.", "r²SCAN can give a metal moments that are too large, or that the real one lacks, and can choose the wrong order."], "values": {"band_gap_eV": 0.0, "gap_of_one_spin_eV": 2.38}, "structure": {"cell": {"a": 7.502, "c": 5.055}, "sites": [["Ca", "6h", 0.3453, 0.1072, 0.25], ["Mo", "2c", "1/3", "2/3", 0.25], ["N", "6h", 0.1231, 0.7291, 0.25]], "relaxed_in": "r²SCAN", "starting_structure": "a calculated one from the Materials Project"}, "ground_state": {"method": "r²SCAN", "program": "dft", "energy_above_hull_meV_per_atom": 66, "band_gap_eV": 0.0, "magnetic_order": "ferromagnetic"}, "notes_on_the_results": {"notes": ["It is a half-metal in HSE06: the minority spin has a gap of 2.38 eV, with the Fermi level about 2.2 eV above the gap's lower edge.", "In r²SCAN it isn't a half-metal.", "The remaining notes are on the crystal's structure and ground state.", "The crystal lies 66 meV per atom above another structure of this formula, one built by analogy with a form of Ca₃CrN₃, in space group Cmcm."]}, "run_times": {"this_property": ["HSE06 single point with band energies (14 atoms, 96 k-points, bands at 4 k-points, spin-polarised): 3.8 min on 16 vCPUs (AMD EPYC).", "HSE06 single point with band energies (14 atoms, 96 k-points, bands at 4 k-points, spin-polarised): 5.8 min on 32 vCPUs (AMD EPYC).", "PBEsol+U single point (14 atoms, 12 k-points, spin-polarised): 8 s on 4 vCPUs (AMD EPYC).", "PBEsol+U search for the lowest filling of the orbitals (14 atoms, 12 k-points, spin-polarised, light settings): 2.5 min on 4 vCPUs (AMD EPYC).", "PBEsol+U single point, 3 runs (14 atoms, 12 k-points, spin-polarised): 15 to 27 s each on 4 vCPUs (AMD EPYC), summing to 65 s.", "Together these used 4.3 vCPU-hours."]}}